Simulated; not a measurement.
{"material": "hydrogenated amorphous silicon, with 10% H", "defect": "B in place of Si", "method": "These results are calculated by density functional theory, in the hybrid HSE06 unless a key names another functional. The film is modelled by 6 periodic cells, with no surface, which were chosen from 20 for a low energy, a wide gap and few dangling bonds. First learned NEP potentials quenched them from the melt at about 20 K/ps and a chosen density, with springs against gas molecules, and the learned PET-MAD-S 1.6 annealed those. r²SCAN then aged each by keeping whichever of over 100 local disturbances lowered it, and r²SCAN+rVV10 relaxed it to zero stress. Plain r²SCAN then relaxed its atoms once more. Each site is a random Si atom of a cell. The film only relaxes about the defect, and isn't melted or annealed with it, so an impurity that was there during growth may be bonded otherwise. A plane-wave PAW code relaxed each charge at fixed volume and spin, first in r²SCAN (500 eV) from distorted starts and from the neighbouring charges' structures, and then in HSE06 (450 eV) from the best of those, at Γ. Spin–orbit coupling and zero-point motion are left out. Charged cells have Kumagai and Oba's correction, and vertical levels that of Gake et al., both in our own code, with the film's dielectric constants from perturbation theory in r²SCAN, at Γ in one to three of its cells.", "known_error": "The cell's size and the search weren't tested for this film. In oxides and nitrides each moved a site's level in HSE06 by about 0.2 eV. Three of its six cells have a three-fold Si of their own, and HSE06 gaps about 0.35 eV narrower. A state with no unpaired electron may hold its pair away from any added defect.", "check_against_measurements": "Only one quantity was checked in this film. In HSE06, the U of the dangling bond that an H vacancy leaves was 0.15 eV, with a standard deviation of 0.24 over four sites, against about 0.3 from spin resonance.", "definitions": "A level is the Fermi level at which two relaxed charges are equal in energy, whatever barrier lies between them. A vertical level keeps the atoms of its first charge, and has no attraction between electron and hole. Each method's edges are its own highest filled and lowest empty levels of the same cell with nothing added. They can be tail states, and they and the film's own traps can lie on the miscoordinated atoms that a fast quench leaves. U is the level at which a charge gains an electron less that at which it loses one. It is given only at sites where every carrier is on or beside the defect, and the spin on the B changes in both steps with no bond between anions made or broken, so its mean needn't be the difference of the mean levels. A carrier counts as spread if under about half of it lies in a sphere of 15 atoms' volume. So small a cell can't hold a shallow, hydrogen-like state. A state with no unpaired electron is spin-restricted. Each method has its own state of each charge, which is the lowest that it found, except that one with a spread carrier has to be 0.7 eV lower to count, and one with a carrier trapped elsewhere 0.5 eV. Charges that weren't tried can be lower, as the film itself can trap further carriers. A bond is any contact within 0.45 Å of the covalent radii's sum that no third atom bridges at over 80°. Formation energies have the Fermi level at the method's own valence edge, and exchange atoms with α-rhombohedral B and Si. They leave out what the glass itself gained, where undoing the defect shows a gain. An atom's spin or share is that in its Voronoi cell.", "charges_tried": ["0", "−1"], "site": "2 of 6", "place_angstrom": [11.32, 8.63, 10.38], "bonds_of_the_Si_that_was_there_in_r2scan": "H at 1.49, Si at 2.35, Si at 2.44, Si at 2.45 Å", "the_host_cells_atoms_by_number_of_bonds_in_r2scan": {"H": {"1": 12}, "Si": {"4": 108}}, "structure_before_relaxing_made_from_the_r2scan_host": {"lattice_angstrom": [[13.572, 0.28, -0.126], [0.276, 13.263, -0.03], [-0.128, -0.032, 12.949]], "positions_angstrom": {"H1": [11.64, 12.25, 12.1], "H2": [11.4, 9.53, 2.4], "H3": [11.88, 3.35, 0.7], "H4": [11.34, 1.05, 0.19], "H5": [12.32, 9.52, 11.03], "H6": [9.45, 11.21, 11.63], "H7": [9.64, 12.77, -0.16], "H8": [11.96, 5.13, 12.61], "H9": [11.88, 5.89, 1.84], "H10": [1.2, 8.17, 11.28], "H11": [12.5, 7.93, 0.6], "H12": [12.25, 10.14, 0.12], "Si13": [7.62, 10.77, 1.34], "Si14": [1.18, 11.09, 5.65], "Si15": [9.28, 8.38, 11.72], "Si16": [6.06, 0.28, 12.4], "Si17": [3.31, 11.58, 9.46], "Si18": [6.36, 5.59, 10.45], "Si19": [-0.84, 11.26, 0.15], "Si20": [13.42, 12.73, 8.84], "Si21": [6.17, 3.42, 11.25], "Si22": [3.55, 8.13, 6.7], "Si23": [13.53, 3.16, 8.99], "Si24": [9.01, 2.97, 12.09], "Si25": [6.84, 10.78, 7.41], "Si26": [6.54, 0.76, 3.61], "Si27": [8.73, 8.7, 1.03], "Si28": [9.57, 3.83, 8.27], "Si29": [9.57, 8.93, 4.97], "Si30": [1.11, 10.61, 9.73], "Si31": [0.94, 10.8, 3.3], "Si32": [2.59, 0.47, 2.51], "Si33": [8.69, 7.71, 8.59], "Si34": [12.78, 12.33, 2.23], "Si35": [8.77, 12.8, 4.57], "Si36": [2.52, 4.09, 4.87], "Si37": [8.63, 11.31, 8.87], "Si38": [6.36, 6.62, 4.83], "Si39": [12.58, 2.44, 3.77], "Si40": [5.58, 7.16, 6.92], "Si41": [10.54, 12.89, 2.93], "Si42": [12.79, 7.16, 9.1], "Si43": [6.57, 8.65, 8.38], "Si44": [13.65, 0.07, 6.66], "Si45": [4.31, 14.51, -0.78], "Si46": [2.93, 11.34, 2.13], "Si47": [1.36, 1.55, 7.8], "Si48": [3.37, 2.33, 1.29], "Si49": [3.93, 3.93, 2.96], "Si50": [4.79, 5.73, 8.62], "Si51": [7.15, 1.16, 1.39], "Si52": [0.27, 4.97, 10.11], "Si53": [11.57, 2.64, 7.9], "Si54": [11.29, 0.86, 9.53], "Si55": [9.61, 1.22, 5.88], "Si56": [8.52, 6.52, 10.56], "Si57": [3.95, 2.96, 10.58], "Si58": [1.79, 0.21, 11.96], "Si59": [7.94, 10.65, 5.25], "Si60": [1.12, 11.29, 12.0], "Si61": [3.04, 2.6, 6.68], "Si62": [0.58, 7.5, 5.02], "Si63": [8.64, 6.7, 5.14], "Si64": [10.78, 2.36, 0.62], "Si65": [8.31, 10.46, 11.02], "Si66": [4.95, 8.57, 10.24], "Si67": [6.84, 7.26, 1.14], "Si68": [1.13, 8.51, 3.02], "Si69": [12.56, 6.13, 4.92], "Si70": [6.18, 2.18, 7.05], "Si71": [3.12, 5.78, 1.89], "Si72": [11.35, 9.01, 6.56], "Si73": [6.82, 2.75, 4.8], "Si74": [3.17, 7.6, 8.94], "Si75": [11.63, 6.71, 7.04], "Si76": [5.97, 4.59, 3.74], "Si77": [9.41, 5.96, 7.2], "Si78": [11.95, 1.46, 5.87], "Si79": [4.61, 11.76, 7.46], "Si80": [10.42, 1.97, 2.85], "Si81": [7.43, 5.11, 1.99], "Si82": [4.44, 11.06, 3.89], "Si83": [9.11, 3.03, 4.43], "Si84": [11.99, 4.53, 11.24], "Si85": [3.45, 10.38, 5.92], "Si86": [1.82, 7.99, 12.63], "Si87": [9.03, 12.71, 1.19], "Si88": [9.78, 4.56, 10.51], "Si89": [4.43, 0.68, 6.43], "Si90": [3.36, 7.62, 3.25], "Si91": [2.68, 6.52, 5.24], "Si92": [4.61, 13.36, 4.14], "Si93": [9.27, 5.19, 3.49], "Si94": [0.23, 1.53, 13.04], "Si95": [5.71, 8.06, 3.08], "Si96": [0.89, 8.46, 8.77], "Si97": [1.66, 0.22, 9.67], "Si98": [8.94, 0.3, 9.42], "Si99": [6.44, 11.22, 12.24], "Si100": [1.53, 3.51, 0.36], "Si101": [0.19, 0.78, 2.39], "Si102": [4.39, 10.55, 11.32], "Si103": [13.7, 9.46, 6.46], "Si104": [7.59, 1.45, 11.01], "Si105": [8.4, 1.84, 7.76], "Si106": [6.53, 10.23, 3.4], "Si107": [0.3, 7.33, 1.18], "Si108": [12.53, 2.25, 10.98], "Si109": [11.16, 6.38, 3.04], "Si110": [4.51, 3.43, 8.28], "Si111": [5.44, 7.02, 12.03], "Si112": [7.29, 3.37, 0.48], "Si113": [3.33, 6.24, 12.59], "Si114": [2.27, 4.52, 11.38], "Si115": [10.32, 8.57, 2.77], "Si116": [0.86, 5.15, 1.89], "Si117": [2.79, 10.1, 13.03], "Si118": [0.27, 4.17, 4.03], "Si119": [10.22, 9.56, 8.53], "B120": [11.32, 8.63, 10.38]}}, "gap_in_hse06_ev": 1.76, "gap_in_r2scan_ev": 1.37, "levels": [{"charges": "0/−1", "above_valence_edge_in_hse06_ev": 0.23, "below_conduction_edge_in_hse06_ev": 1.53, "notes_on_hse06": ["Here a carrier lies mainly on the film's atoms beyond the defect's first neighbours at charge 0, in a trap that the film has anyway or that the defect made."]}], "states_in_hse06": [{"charge": "0", "unpaired_electrons": 1, "carriers": "some trapped elsewhere in the film", "lowest_of_the_charges_tried_at_fermi_levels": "below 0.23 eV", "bonds_of_the_added_B": "H at 1.20, Si at 2.08, Si at 2.14, Si at 2.17 Å", "atoms_with_most_spin": [{"atom": "Si17", "spin": 0.2, "from_the_added_atom_angstrom": 6.6, "bonds": "Si at 2.39, Si at 2.41, Si at 2.45, Si at 2.45 Å"}], "other_minima": [{"uncorrected_energy_over_this_in_hse06_ev": 0.33, "unpaired_electrons": 1}], "unpaired_electrons_tried_in_either_method": [1], "starts": {"HSE06": 3, "r²SCAN": 10}, "largest_force_ev_per_angstrom": 0.014, "relaxed_positions_of_atoms_that_moved_over_0.15_angstrom": {"H5": [12.05, 9.35, 10.94], "H12": [12.39, 10.08, 0.06], "Si15": [9.49, 8.38, 11.58], "Si42": [12.59, 7.33, 9.29], "Si119": [10.3, 9.42, 8.72]}}, {"charge": "−1", "unpaired_electrons": 0, "lowest_of_the_charges_tried_at_fermi_levels": "above 0.23 eV", "formation_energy_in_r2scan_ev": 1.41, "correction_included_in_hse06_ev": 0.16, "bonds_of_the_added_B": "H at 1.20, Si at 2.07, Si at 2.15, Si at 2.16 Å", "unpaired_electrons_tried_in_either_method": [0], "starts": {"HSE06": 1, "r²SCAN": 9}, "largest_force_ev_per_angstrom": 0.006, "relaxed_positions_of_atoms_that_moved_over_0.15_angstrom": {"H5": [12.05, 9.36, 10.92], "H12": [12.4, 10.09, 0.05], "Si15": [9.49, 8.38, 11.57], "Si42": [12.58, 7.32, 9.29], "Si119": [10.29, 9.43, 8.71]}}], "converged_relaxations_on_16_vcpus": {"HSE06": {"count": 4, "median_seconds": 186, "longest_seconds": 223}, "r²SCAN": {"count": 19, "median_seconds": 33, "longest_seconds": 78}}}